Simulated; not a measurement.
{"formula": "MnF4", "space_group": "Pnma", "property": "band gap", "method": {"name": "HSE06, without phonons or spin–orbit coupling", "program": "dft", "known_error": "In our tests on 44 magnetic insulators of 3d metals, HSE06 missed the measured gap, mostly an edge of absorption, by 0.7 eV on average, and was usually too wide."}, "notes": ["Excitations within a partly filled d shell can absorb light far below this gap.", "Coordinates of k are in the reciprocal axes of the conventional cell.", "The remaining notes are on the crystal's structure and ground state.", "r²SCAN+U+rVV10 can choose the wrong magnetic order, or give one to a crystal that really has none."], "values": {"band_gap_eV": 3.53, "gap_type": "direct", "valence_top_at": "Γ", "conduction_bottom_at": "Γ", "least_direct_gap_eV": 3.53, "sizes_of_the_largest_moments_within_atomic_spheres_μB": {"Mn": 2.38}}, "structure": {"cell": {"a": 7.089, "b": 8.039, "c": 9.079}, "sites": [["Mn", "8d", 0.14, 0.0636, 0.2503], ["F", "4c", 0.0916, 0.25, 0.1249], ["F", "4c", 0.188, 0.25, 0.3762], ["F", "8d", 0.0897, 0.5791, 0.1175], ["F", "8d", 0.11, 0.5752, 0.6868], ["F", "8d", 0.1901, 0.576, 0.3864]], "relaxed_in": "r²SCAN+U+rVV10 (U = 1.7 eV on Mn)", "starting_structure": "a guess, made by putting other elements into another crystal's structure, and relaxing or resizing it with learned potentials"}, "ground_state": {"method": "r²SCAN+U+rVV10", "program": "dft", "energy_above_hull_meV_per_atom": 38, "band_gap_eV": 1.98, "magnetic_order": "antiferromagnetic"}, "notes_on_the_results": {"notes": ["The valence bands are as high at a point near k = (0.25, 0, 0), to within 0.01 eV.", "The remaining notes are on the crystal's structure and ground state.", "The crystal lies 38 meV per atom above another structure of this formula, one from the Materials Project in space group I4_1/a."]}, "run_times": {"this_property": ["HSE06 single point with band energies (40 atoms, 3×3×3 k-mesh, bands at 8 k-points, spin-polarised): 3.0 min on 32 vCPUs (AMD EPYC)."]}}